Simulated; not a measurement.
{"formula": "Sc2Au3", "space_group": "I4/mmm", "property": "Bader charges", "method": {"name": "r²SCAN, with Bader's analysis of the density", "program": "our DFT code", "known_error": "In our tests on over 100 crystals, our DFT code's and VASP's mean charges of an element differed by 0.01 e in the median, and by about 0.3 e at most, in perchlorates, where our DFT code's match a calculation with all the electrons."}, "notes": ["Sites are numbered by element in the order of the structure's list, and are given only where an element's atoms differ by 0.05 e or more.", "A Bader charge is not an oxidation state: in a salt it's usually smaller, and in an alloy it also counts how the atoms share the space.", "Our own script averages the atoms' charges, and gives any maximum of the density on a bond between two like atoms of a non-metal or metalloid to those atoms.", "Electrons between the atoms, as in an electride, count as an atom's unless the density has a maximum there.", "The values leave out spin–orbit coupling."], "structure": {"cell": {"a": 3.512, "c": 15.222}, "sites": [["Sc", "4e", 0, 0, 0.3916], ["Au", "2a", 0, 0, 0], ["Au", "4e", 0, 0, 0.1979]], "relaxed_in": "r²SCAN", "starting_structure": "a calculated one, made by putting other elements into a structure from the Materials Project or the Crystallography Open Database and relaxing it with the learned potential PET-OMat"}, "values": {"mean_charges_e": {"Sc": 1.68, "Au": -1.12}, "charges_of_unlike_sites_e": {"Au1": -1.5, "Au2": -0.93}, "mean_basin_volumes_Å3": {"Sc": 10.6, "Au": 24.2}}, "ground_state": {"method": "r²SCAN", "program": "our DFT code", "energy_above_hull_meV_per_atom": 10, "magnetic_order": "none"}, "notes_on_the_results": {"notes": ["The remaining notes are on the crystal's structure and ground state.", "The crystal's relaxation began in space group Cmcm with 10 atoms in the primitive cell, and ended within 0.03 Å of the higher symmetry of space group I4/mmm."]}, "run_times": {"this_property": ["Our DFT code, r²SCAN single point with Bader charges (5 atoms, 1,125 k-points): 13 s on 4 vCPUs (AMD EPYC)."]}}